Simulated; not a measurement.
{"series": "The residual resistivity of ZrSi2 (C49) with Zr on sites of Si", "what_changes": "their number", "about": "These values are gathered from the members' own records, and the series may have further members that aren't given here. A pair of members is compared in the methods that have both. The methods disagree on it if two put it in opposite orders, each by more than any stated margin, and it's otherwise too close to tell if one is within that margin. Signs are counted likewise. A percentage is null where the mean size is within the margin. Agreement between methods doesn't show that they're right.", "quantities": [{"quantity": "the residual resistivity, in µΩ·cm", "methods_and_checks": ["The Kubo–Greenwood formula on plane-wave DFT in VASP, with our own extrapolation from an added scattering rate η to none, in three random supercells of about 200 sites, with their atoms at rest after relaxations by a learned potential and then PBEsol. The cells' scatter leaves a value unsure by several per cent or more, in all the methods alike, so close members' order is unsure. We didn't calculate whether a crystal would hold so much disorder. We compared about 680 of our results with about 3 defects for each 100 sites, in PBEsol, with the dilute limit by another method and program, which they needn't match exactly. In hosts with ample carriers, about 530 defects with no spin gave a median of 0.99 times that limit, with four fifths between 0.78 and 1.22 times, and all between 0.3 and 2.5. Another 70 weak scatterers, whose limit is under 5 µΩ·cm, gave 0.8 to 2.3 times, and 34 that were run with spin 0.2 to 1.9. In semimetals and other hosts with few carriers, 46 gave 0.1 to 3.3 times. That leaves out the cases that we call unresolved and ten whose guests lay in another place, and no larger amount was compared. The functionals share these errors, so their spread is no bound on them. This method narrowly passed its lab check on crystals. r²SCAN (or PBEsol, for three with moments) was off by a factor of 1.32 on average, where our limit for passing is 1.35, against the measured residual resistivities of 21 crystals with 2 to 26% of vacancies or solutes. It gave 0.6 to 1.3 times the measured value, but 3.5 times for one nitride whose perfect crystal is unstable. It put in the right order all ten pairs that differ only in amount, and whose measured values differ by over 20%. None had interstitials or exchanged atoms, and none was of NiAl, TiN, Ru, Mo, Rh or Ir."], "members": [{"member": "2.9 for each 100 of all its sites, which is 4% of its Si sites", "note": "In the relaxation up to 6 of a cell's atoms on sites moved by over 0.6 Å, so many of its defects may have changed their form, and the name says only how they began.", "r²SCAN": 147.0, "PBEsol": 144.0, "LDA": 145.0}, {"member": "5.9 for each 100 of all its sites, which is 9% of its Si sites", "note": "In the relaxation up to 10% of a cell's atoms on sites moved by over 0.6 Å, so the lattice has partly rebuilt itself, and the name says only how it began.", "r²SCAN": 189.0, "PBEsol": 185.0, "LDA": 186.0}, {"member": "11.8 for each 100 of all its sites, which is 18% of its Si sites", "note": "In the relaxation up to 22% of a cell's atoms on sites moved by over 0.6 Å, so the lattice has partly rebuilt itself, and the name says only how it began. A cell changed its shape by 6%, which a film's surroundings might not allow.", "r²SCAN": 204.0, "PBEsol": 197.0, "LDA": 197.0}], "agreement": {"margin": 2.0, "all methods": {"on_each_member's_sign": {"agree": 3, "disagree": 0}, "on_each_pair's_order": {"agree": 3, "disagree": 0}}, "PBEsol against r²SCAN": {"on_each_member's_sign": {"agree": 3, "disagree": 0}, "on_each_pair's_order": {"agree": 3, "disagree": 0}, "mean_difference": -4.67, "mean_absolute_difference_as_percent_of_the_mean_size": 2.6, "mean_absolute_difference_in_changes_between_members_as_percent_of_their_mean_size": 7.0}, "LDA against r²SCAN": {"on_each_member's_sign": {"agree": 3, "disagree": 0}, "on_each_pair's_order": {"agree": 3, "disagree": 0}, "mean_difference": -4.0, "mean_absolute_difference_as_percent_of_the_mean_size": 2.2, "mean_absolute_difference_in_changes_between_members_as_percent_of_their_mean_size": 8.8}}}]}